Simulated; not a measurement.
{"formula": "Al5As3S3", "space_group": "Pmm2", "property": "Pockels effect", "method": {"name": "r²SCAN perturbation theory for χ⁽²⁾, the Raman tensors, the Born charges and the vibrations at Γ, in a clamped cell at 0 K and at low optical frequency", "program": "The DFT code for χ⁽²⁾, the Raman tensors and the refractive indices for the vibrations, the Born charges and the clamped permittivity for the crystal's structure, with our own scripts for combining those by Veithen, Gonze and Ghosez's formula", "known_error": "In our tests on ten bulk crystals with gaps over 1.5 eV in r²SCAN, a main entry was typically 16% from the measured one and 0.6 to 1.3 times it, but three or four times off against films of AlN and GaN, and other entries were rougher."}, "notes": ["r is in Voigt's notation, with x, y and z along a, b and c. Symmetry gives the entries that aren't listed, and all change sign in the inverted crystal.", "Each largest value is over all polarisations of the light and directions of the field. The field's sense, which isn't given, is the one that makes r positive, and its parts' signs follow that.", "A field E changes the refractive index n by −n³rE/2.", "The remaining notes are on the crystal's structure and ground state.", "The gap in r²SCAN is typically 20 to 30% too narrow, by our tests."], "structure": {"cell": {"a": 3.878, "b": 11.617, "c": 5.583}, "sites": [["Al", "1a", 0, 0, 0], ["Al", "2g", 0, 0.3462, 0.0311], ["Al", "2h", 0.5, 0.1755, 0.5045], ["As", "1c", 0.5, 0, 0.2621], ["As", "2g", 0, 0.178, 0.7641], ["S", "1b", 0, 0.5, 0.8066], ["S", "2h", 0.5, 0.3367, 0.2687]], "relaxed_in": "r²SCAN", "starting_structure": "a calculated one, made by putting other elements into a structure from the Materials Project or the Crystallography Open Database and relaxing it with the learned potential PET-OMat"}, "values": {"largest_r_pm_per_V": 1.39, "largest_n3r_pm_per_V": 21.5, "largest_n3r_over_the_permittivity_along_the_field_pm_per_V": 2.35, "of_the_largest_r": {"light_polarised": "at θ = 49° from z and φ = 0° from x", "field": "at θ = 60° from z and φ = 0° from x", "electrons_part_pm_per_V": 1.74, "ions_part_pm_per_V": -0.35, "clamped_permittivity_along_the_field": 9.25, "vibrations_that_give_most": [{"frequency_cm-1": 373, "part_pm_per_V": -0.35, "kinetic_energy": "73% on Al and 23% on As"}, {"frequency_cm-1": 360, "part_pm_per_V": -0.17, "kinetic_energy": "72% on Al and 27% on As"}, {"frequency_cm-1": 81, "part_pm_per_V": 0.14, "kinetic_energy": "62% on S, 25% on As and 14% on Al"}]}, "of_the_largest_n3r_over_the_permittivity": {"light_polarised": "at θ = 51° from z and φ = 0° from x", "field": "at θ = 50° from z and φ = 0° from x", "refractive_index": 2.492, "r_pm_per_V": 1.38, "electrons_part_pm_per_V": 1.75, "ions_part_pm_per_V": -0.37, "clamped_permittivity_along_the_field": 9.04, "vibrations_that_give_most": [{"frequency_cm-1": 373, "part_pm_per_V": -0.3, "kinetic_energy": "73% on Al and 23% on As"}, {"frequency_cm-1": 360, "part_pm_per_V": -0.23, "kinetic_energy": "72% on Al and 27% on As"}]}, "r_pm_per_V": {"r51": -1.22, "r23": 1.17, "r42": 1.04, "r13": -0.96, "r33": -0.35}, "electrons_parts_pm_per_V": {"r51": -1.45, "r23": 1.55, "r42": 1.47, "r13": -1.42, "r33": -0.45}, "ions_parts_pm_per_V": {"r51": 0.23, "r23": -0.38, "r42": -0.44, "r13": 0.45, "r33": 0.1}, "refractive_indices_for_light_polarised": {"along a": 2.502, "along b": 2.417, "along c": 2.476}}, "ground_state": {"method": "r²SCAN", "program": "dft", "energy_above_hull_meV_per_atom": 25, "magnetic_order": "none"}, "notes_on_the_results": {"notes": ["The electrons' response keeps r²SCAN's own gap, which is about 2.0 eV on its k-mesh, though a mesh can miss the band edges. The cell is clamped, as above its acoustic resonances, so the part that a piezoelectric strain adds is left out.", "The product n³r is largest for about the same light and field as r.", "The structure was relaxed with older ones. The vibrations and the Born charges have the older ones too."]}, "run_times": {"this_property": ["r²SCAN DFPT Γ-point phonons, permittivity and Born charges with their ground state (11 atoms, 64 k-points, further k-points of its own for the field's response): 47 s on 16 vCPUs (AMD EPYC).", "r²SCAN DFPT Raman tensors and χ⁽²⁾ with their ground state (11 atoms, 48 k-points, further k-points of its own for the field's response): 3.0 min on 16 vCPUs (Intel Xeon).", "Together these used 60 vCPU-minutes."]}}